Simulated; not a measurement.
{"formula": "Y2CuIn", "space_group": "Fm-3m", "property": "relaxed structure and formation energy", "method": {"name": "r²SCAN", "program": "dft", "known_error": "On alloys and other crystals with few anions or none in our tests, it missed measured formation enthalpies by 0.05 eV per atom and volumes by 1.5% on average. Its competing phases and elements may have used any of our builds. Put on one zero, their energies agreed within 0.13 meV per atom in nine of ten, but about one magnetic run in fifty ended in another state."}, "notes": ["A learned potential took the relaxation's first steps, and DFT finished it. No distortion of lower symmetry was looked for, except any that an order of spins or orbitals brings, so the crystal may be unstable against one.", "The hull is built from a list of measured and predicted phases of these elements, in the same method. Most of those were relaxed by a learned potential and then loosely by DFT, which in a few left the potential's cell as it was.", "In our tests the cohesive energies of 22 transition metals missed by 0.4 eV per atom on average, and a compound carries its elements' errors in proportion.", "The states at the Fermi level are averaged over about 0.1 eV.", "The formation energy is relative to hcp Y (ferromagnetic in r²SCAN, unlike the real metal; the moments lower that metal by about 40 meV per Y atom), fcc Cu and tetragonal In."], "values": {"formation_energy_eV_per_atom": -0.389, "energy_above_hull_meV_per_atom": 78, "cohesive_energy_eV_per_atom": 4.02, "band_gap_eV": 0.0, "states_at_fermi_level_per_eV_per_atom": 0.61, "unenhanced_sommerfeld_coefficient_mJ_per_K2_per_mol_of_atoms": 1.44, "density_g_per_cm3": 6.13, "volume_Å3_per_atom": 24.12, "magnetic_order": "none", "dimensions_of_bonding": 3, "is_polar": false, "nearest_neighbours_Å": {"Y–Cu": 3.15, "Y–In": 3.15}, "neighbours": {"Y": "4 Cu at 3.15 Å, 4 In at 3.15 Å and 6 Y at 3.64 Å", "Cu": "8 Y at 3.15 Å [cube]", "In": "8 Y at 3.15 Å [cube]"}, "shortest_distances_of_other_pairs_Å": {"Cu–In": 3.64}, "lowest_mixture_of_other_formulas": [{"formula": "Y3In2", "space_group": "I4/mcm", "share_of_atoms": 0.417, "formation_energy_eV_per_atom": -0.592, "structure_is_by_analogy": true}, {"formula": "Y2Cu2In", "space_group": "P4/mbm", "share_of_atoms": 0.417, "formation_energy_eV_per_atom": -0.433, "structure_is_from": "the Materials Project"}, {"formula": "YCu", "space_group": "Pnma", "share_of_atoms": 0.167, "formation_energy_eV_per_atom": -0.242, "structure_is_from": "the Materials Project"}], "energy_above_that_mixture_meV_per_atom": 78}, "structure": {"cell": {"a": 7.28}, "sites": [["Y", "8c", 0.25, 0.25, 0.25], ["Cu", "4a", 0, 0, 0], ["In", "4b", 0.5, 0.5, 0.5]], "relaxed_in": "r²SCAN", "before_relaxation": {"source": "a calculated one from the Alexandria database", "space_group": "Fm-3m", "cell": {"a": 7.316}, "sites": [["Y", "8c", 0.25, 0.25, 0.25], ["Cu", "4a", 0, 0, 0], ["In", "4b", 0.5, 0.5, 0.5]]}}, "notes_on_the_results": {"notes": ["Another structure of this formula, one from Alexandria in space group P4/mmm, lies 33 meV per atom below the crystal. That structure has a formation energy of −0.422 eV per atom and 23.7 Å³ per atom, and is listed with 4 atoms in its primitive cell. On its own mesh of k-points, that structure's gap is zero in r²SCAN.", "No lower state came from starting with parallel or opposed spins."]}, "run_times": {"relaxation_and_ground_state": ["The learned potential PET-MAD, first guess at the structure, which DFT may not use (4 atoms): 13 s on 4 vCPUs (AMD EPYC).", "r²SCAN single point, 12 runs: from 5 s (4 atoms, 7×7×7 k-mesh, light settings) to 24 s (8 atoms, 256 k-points, spin-polarised, light settings) on 4 vCPUs (Intel Xeon), summing to 2.3 min.", "r²SCAN relaxation, 2 runs (4 atoms): 10 s (432 k-points, 4 steps) and 18 s (13×13×13 k-mesh, 3 steps) on 4 vCPUs (Intel Xeon).", "r²SCAN single point with band energies (4 atoms, 8×8×8 k-mesh, bands at 96 k-points): 17 s on 4 vCPUs (Intel Xeon).", "Together these used 13 vCPU-minutes."]}}